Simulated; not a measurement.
{"material": "amorphous Zr₀.₆Si₀.₄O₂ on 4H-SiC", "family": "amorphous insulators on GaN and silicon carbide", "design": {"channel": "4H-SiC", "host": "Zr", "guest": "Si", "share": 0.4, "nitrogen": 0}, "what": "one periodic stack of amorphous Zr₀.₆Si₀.₄O₂ and 4H-SiC(0001), with two interfaces", "formula": "Zr20C120H24O78Si133", "method": "Quenched from the melt with the learned potential PET-MAD, and partly relaxed in r²SCAN with the channel's inner planes held. The barriers use this stack's line-up, HSE06 edges for the channel, and dielectric-dependent PBE0 edges for the vibrating glass. The channel is two mirrored halves, whose backs are capped with hydrogen and face each other across a gap.", "check_against_measurements": {"summary": "Barriers for holes were compared with 18 photoemission values from three groups, mostly of simple oxides on GaN. A change of insulator within one group's values was 0.63 eV off, against 1.03 eV for predicting no change, but among the metal oxides alone it was hardly better than predicting no change. Barriers for electrons failed the same check (1.6 eV off, no better than no change), and oxynitrides, the interface's own dipole and the other properties are unchecked.", "properties": {"barrier for holes": {"bar": "missed, with an error in a change of 0.63 eV, where 0.5 was allowed and predicting no change gives 1.03", "least_change_taken_as_resolved": "0.65 eV"}}, "failed": {"barrier for electrons": "an error in a change of 1.63 eV, against a bar of 0.50 and 1.60 for predicting no change"}}, "known_limit": "Against 12 measured cases on GaN and SiC, ten of this method's conduction edges were within about 0.8 eV, as often high as low. MgO's was about 3 eV too low, and that of an oxide of Al and Ti 1.5 eV too high. So a change in the barrier for electrons between insulators was no better than predicting none.", "caveats": ["By our own rule, a cell is partly crystallised if its cations' strongest Bragg peak is over half a perfect crystal's. Glassy ones have 0.15 to 0.4 of it, and some lie between.", "The hybrid's gaps of these glasses can miss those of real films by about 2 eV either way. Silica's is 9.9 eV against a measured 8.9 (Afanas'ev and Stesmans, 2000), and MgO's barriers on GaN are 2.3 eV for holes and 0.1 for electrons, against a measured 1.2 and 2.8 (Supardan and colleagues, 2019)."], "quench_ps": 13.8, "partly_crystallised": false, "strongest_bragg_peak_of_the_cations": 0.197, "barriers_ev": {"electrons": 2.045, "holes": 1.545}, "r2scan_gap_at_one_k_point_ev": 0.752, "largest_force_left_ev_angstrom": 0.328, "structure_from_learned_potential": {"lattice_angstrom": [[9.228, 5.328, 0.0], [-9.228, 5.328, 0.0], [0.0, 0.0, 45.942]], "sites_fractional": [["Si", 0.0065, 0.5014, 0.5969], ["Si", 0.1623, 0.8271, 0.5941], ["Si", 0.0009, 0.9987, 0.5962], ["Si", 0.1674, 0.3336, 0.5969], ["Si", 0.334, 0.6667, 0.5971], ["Si", 0.3343, 0.1671, 0.596], ["Si", 0.5017, 0.5037, 0.5958], ["Si", 0.6656, 0.835, 0.5969], ["Si", 0.4938, 0.0007, 0.5987], ["Si", 0.6696, 0.3384, 0.5987], ["Si", 0.8353, 0.6697, 0.5973], ["Si", 0.8337, 0.1704, 0.5982], ["C", 0.169, 0.6645, 0.5818], ["C", 0.3313, 0.9996, 0.5828], ["C", 0.1675, 0.1671, 0.5834], ["C", 0.3334, 0.5002, 0.5829], ["C", 0.4986, 0.8365, 0.584], ["C", 0.502, 0.3349, 0.5834], ["C", 0.6682, 0.6693, 0.583], ["C", 0.8347, 0.003, 0.584], ["C", 0.6644, 0.1673, 0.5851], ["C", 0.8367, 0.5018, 0.5841], ["C", 0.9987, 0.8341, 0.5817], ["C", 0.0005, 0.3325, 0.5829], ["Si", 0.167, 0.6657, 0.5413], ["Si", 0.3335, 0.0001, 0.5416], ["Si", 0.1667, 0.1667, 0.5418], ["Si", 0.333, 0.5001, 0.5418], ["Si", 0.4994, 0.8342, 0.5423], ["Si", 0.5007, 0.3336, 0.542], ["Si", 0.6671, 0.6673, 0.5419], ["Si", 0.8336, 0.0008, 0.5422], ["Si", 0.6661, 0.1667, 0.5427], ["Si", 0.8339, 0.5002, 0.5424], ["Si", 0.9992, 0.8334, 0.5413], ["Si", 0.9999, 0.3331, 0.5419], ["C", 0.1667, 0.5, 0.5281], ["C", 0.3333, 0.8333, 0.5281], ["C", 0.1667, 1.0, 0.5281], ["C", 0.3333, 0.3333, 0.5281], ["C", 0.5, 0.6667, 0.5281], ["C", 0.5, 0.1667, 0.5281], ["C", 0.6667, 0.5, 0.5281], ["C", 0.8333, 0.8333, 0.5281], ["C", 0.6667, 1.0, 0.5281], ["C", 0.8333, 0.3333, 0.5281], ["C", 0.0, 0.6667, 0.5281], ["C", 0.0, 0.1667, 0.5281], ["Si", 0.1667, 0.5, 0.4869], ["Si", 0.3333, 0.8333, 0.4869], ["Si", 0.1667, 1.0, 0.4869], ["Si", 0.3333, 0.3333, 0.4869], ["Si", 0.5, 0.6667, 0.4869], ["Si", 0.5, 0.1667, 0.4869], ["Si", 0.6667, 0.5, 0.4869], ["Si", 0.8333, 0.8333, 0.4869], ["Si", 0.6667, 1.0, 0.4869], ["Si", 0.8333, 0.3333, 0.4869], ["Si", 0.0, 0.6667, 0.4869], ["Si", 0.0, 0.1667, 0.4869], ["C", 0.1667, 0.6667, 0.4732], ["C", 0.3333, 0.0, 0.4732], ["C", 0.1667, 0.1667, 0.4732], ["C", 0.3333, 0.5, 0.4732], ["C", 0.5, 0.8333, 0.4732], ["C", 0.5, 0.3333, 0.4732], ["C", 0.6667, 0.6667, 0.4732], ["C", 0.8333, 0.0, 0.4732], ["C", 0.6667, 0.1667, 0.4732], ["C", 0.8333, 0.5, 0.4732], ["C", 0.0, 0.8333, 0.4732], ["C", 0.0, 0.3333, 0.4732], ["Si", 0.1667, 0.6667, 0.4321], ["Si", 0.3333, 0.0, 0.4321], ["Si", 0.1667, 0.1667, 0.4321], ["Si", 0.3333, 0.5, 0.4321], ["Si", 0.5, 0.8333, 0.4321], ["Si", 0.5, 0.3333, 0.4321], ["Si", 0.6667, 0.6667, 0.4321], ["Si", 0.8333, 0.0, 0.4321], ["Si", 0.6667, 0.1667, 0.4321], ["Si", 0.8333, 0.5, 0.4321], ["Si", 0.0, 0.8333, 0.4321], ["Si", 0.0, 0.3333, 0.4321], ["C", 1.0, 0.5, 0.4185], ["C", 0.1667, 0.8333, 0.4185], ["C", 0.0, 0.0, 0.4185], ["C", 0.1667, 0.3333, 0.4185], ["C", 0.3333, 0.6667, 0.4185], ["C", 0.3333, 0.1667, 0.4185], ["C", 0.5, 0.5, 0.4185], ["C", 0.6667, 0.8333, 0.4185], ["C", 0.5, 1.0, 0.4185], ["C", 0.6667, 0.3333, 0.4185], ["C", 0.8333, 0.6667, 0.4185], ["C", 0.8333, 0.1667, 0.4185], ["Si", 1.0, 0.5, 0.3773], ["Si", 0.1667, 0.8333, 0.3773], ["Si", 0.0, 0.0, 0.3773], ["Si", 0.1667, 0.3333, 0.3773], ["Si", 0.3333, 0.6667, 0.3773], ["Si", 0.3333, 0.1667, 0.3773], ["Si", 0.5, 0.5, 0.3773], ["Si", 0.6667, 0.8333, 0.3773], ["Si", 0.5, 1.0, 0.3773], ["Si", 0.6667, 0.3333, 0.3773], ["Si", 0.8333, 0.6667, 0.3773], ["Si", 0.8333, 0.1667, 0.3773], ["C", 0.1667, 0.6667, 0.3636], ["C", 0.3333, 0.0, 0.3636], ["C", 0.1667, 0.1667, 0.3636], ["C", 0.3333, 0.5, 0.3636], ["C", 0.5, 0.8333, 0.3636], ["C", 0.5, 0.3333, 0.3636], ["C", 0.6667, 0.6667, 0.3636], ["C", 0.8333, 0.0, 0.3636], ["C", 0.6667, 0.1667, 0.3636], ["C", 0.8333, 0.5, 0.3636], ["C", 0.0, 0.8333, 0.3636], ["C", 0.0, 0.3333, 0.3636], ["H", 0.1667, 0.6667, 0.3403], ["H", 0.3333, 0.0, 0.3403], ["H", 0.1667, 0.1667, 0.3403], ["H", 0.3333, 0.5, 0.3403], ["H", 0.5, 0.8333, 0.3403], ["H", 0.5, 0.3333, 0.3403], ["H", 0.6667, 0.6667, 0.3403], ["H", 0.8333, 0.0, 0.3403], ["H", 0.6667, 0.1667, 0.3403], ["H", 0.8333, 0.5, 0.3403], ["H", 0.0, 0.8333, 0.3403], ["H", 0.0, 0.3333, 0.3403], ["Si", 0.0053, 0.5062, 0.0001], ["Si", 0.1672, 0.8346, 0.0007], ["Si", 0.9995, 0.0094, 0.9993], ["Si", 0.1625, 0.3346, 0.0012], ["Si", 0.3296, 0.669, 0.0017], ["Si", 0.336, 0.1786, 0.9985], ["Si", 0.4992, 0.5037, 0.999], ["Si", 0.666, 0.8363, 0.0011], ["Si", 0.4957, 0.9979, 0.9971], ["Si", 0.6689, 0.3324, 0.9997], ["Si", 0.8336, 0.6687, 0.0072], ["Si", 0.8328, 0.1698, 0.0], ["C", 0.1656, 0.6699, 0.016], ["C", 0.3328, 0.0066, 0.0119], ["C", 0.1673, 0.1696, 0.0141], ["C", 0.3334, 0.5011, 0.0132], ["C", 0.499, 0.8346, 0.0138], ["C", 0.5042, 0.34, 0.0128], ["C", 0.6651, 0.6671, 0.0137], ["C", 0.8322, 0.0025, 0.0139], ["C", 0.6639, 0.1644, 0.013], ["C", 0.8355, 0.5024, 0.0134], ["C", 0.9994, 0.8392, 0.0125], ["C", 0.9976, 0.3372, 0.0144], ["Si", 0.1668, 0.667, 0.0558], ["Si", 0.334, 0.0017, 0.0539], ["Si", 0.167, 0.167, 0.0548], ["Si", 0.3333, 0.4997, 0.0548], ["Si", 0.4999, 0.8345, 0.0547], ["Si", 0.5003, 0.3341, 0.0544], ["Si", 0.6655, 0.666, 0.0557], ["Si", 0.8332, 0.0011, 0.0549], ["Si", 0.6656, 0.1653, 0.0543], ["Si", 0.8338, 0.4997, 0.0554], ["Si", 0.0006, 0.8353, 0.0552], ["Si", 0.9996, 0.3341, 0.055], ["C", 0.1667, 0.5, 0.0684], ["C", 0.3333, 0.8333, 0.0684], ["C", 0.1667, 1.0, 0.0684], ["C", 0.3333, 0.3333, 0.0684], ["C", 0.5, 0.6667, 0.0684], ["C", 0.5, 0.1667, 0.0684], ["C", 0.6667, 0.5, 0.0684], ["C", 0.8333, 0.8333, 0.0684], ["C", 0.6667, 1.0, 0.0684], ["C", 0.8333, 0.3333, 0.0684], ["C", 0.0, 0.6667, 0.0684], ["C", 0.0, 0.1667, 0.0684], ["Si", 0.1667, 0.5, 0.1096], ["Si", 0.3333, 0.8333, 0.1096], ["Si", 0.1667, 1.0, 0.1096], ["Si", 0.3333, 0.3333, 0.1096], ["Si", 0.5, 0.6667, 0.1096], ["Si", 0.5, 0.1667, 0.1096], ["Si", 0.6667, 0.5, 0.1096], ["Si", 0.8333, 0.8333, 0.1096], ["Si", 0.6667, 1.0, 0.1096], ["Si", 0.8333, 0.3333, 0.1096], ["Si", 0.0, 0.6667, 0.1096], ["Si", 0.0, 0.1667, 0.1096], ["C", 0.1667, 0.6667, 0.1233], ["C", 0.3333, 0.0, 0.1233], ["C", 0.1667, 0.1667, 0.1233], ["C", 0.3333, 0.5, 0.1233], ["C", 0.5, 0.8333, 0.1233], ["C", 0.5, 0.3333, 0.1233], ["C", 0.6667, 0.6667, 0.1233], ["C", 0.8333, 0.0, 0.1233], ["C", 0.6667, 0.1667, 0.1233], ["C", 0.8333, 0.5, 0.1233], ["C", 0.0, 0.8333, 0.1233], ["C", 0.0, 0.3333, 0.1233], ["Si", 0.1667, 0.6667, 0.1644], ["Si", 0.3333, 0.0, 0.1644], ["Si", 0.1667, 0.1667, 0.1644], ["Si", 0.3333, 0.5, 0.1644], ["Si", 0.5, 0.8333, 0.1644], ["Si", 0.5, 0.3333, 0.1644], ["Si", 0.6667, 0.6667, 0.1644], ["Si", 0.8333, 0.0, 0.1644], ["Si", 0.6667, 0.1667, 0.1644], ["Si", 0.8333, 0.5, 0.1644], ["Si", 0.0, 0.8333, 0.1644], ["Si", 0.0, 0.3333, 0.1644], ["C", 1.0, 0.5, 0.178], ["C", 0.1667, 0.8333, 0.178], ["C", 0.0, 0.0, 0.178], ["C", 0.1667, 0.3333, 0.178], ["C", 0.3333, 0.6667, 0.178], ["C", 0.3333, 0.1667, 0.178], ["C", 0.5, 0.5, 0.178], ["C", 0.6667, 0.8333, 0.178], ["C", 0.5, 1.0, 0.178], ["C", 0.6667, 0.3333, 0.178], ["C", 0.8333, 0.6667, 0.178], ["C", 0.8333, 0.1667, 0.178], ["Si", 1.0, 0.5, 0.2192], ["Si", 0.1667, 0.8333, 0.2192], ["Si", 0.0, 0.0, 0.2192], ["Si", 0.1667, 0.3333, 0.2192], ["Si", 0.3333, 0.6667, 0.2192], ["Si", 0.3333, 0.1667, 0.2192], ["Si", 0.5, 0.5, 0.2192], ["Si", 0.6667, 0.8333, 0.2192], ["Si", 0.5, 1.0, 0.2192], ["Si", 0.6667, 0.3333, 0.2192], ["Si", 0.8333, 0.6667, 0.2192], ["Si", 0.8333, 0.1667, 0.2192], ["C", 0.1667, 0.6667, 0.2329], ["C", 0.3333, 0.0, 0.2329], ["C", 0.1667, 0.1667, 0.2329], ["C", 0.3333, 0.5, 0.2329], ["C", 0.5, 0.8333, 0.2329], ["C", 0.5, 0.3333, 0.2329], ["C", 0.6667, 0.6667, 0.2329], ["C", 0.8333, 0.0, 0.2329], ["C", 0.6667, 0.1667, 0.2329], ["C", 0.8333, 0.5, 0.2329], ["C", 0.0, 0.8333, 0.2329], ["C", 0.0, 0.3333, 0.2329], ["H", 0.1667, 0.6667, 0.2562], ["H", 0.3333, 0.0, 0.2562], ["H", 0.1667, 0.1667, 0.2562], ["H", 0.3333, 0.5, 0.2562], ["H", 0.5, 0.8333, 0.2562], ["H", 0.5, 0.3333, 0.2562], ["H", 0.6667, 0.6667, 0.2562], ["H", 0.8333, 0.0, 0.2562], ["H", 0.6667, 0.1667, 0.2562], ["H", 0.8333, 0.5, 0.2562], ["H", 0.0, 0.8333, 0.2562], ["H", 0.0, 0.3333, 0.2562], ["O", 0.6767, 0.3491, 0.6348], ["O", 0.8552, 0.175, 0.9645], ["Si", 0.2318, 0.2735, 0.7123], ["O", 0.9659, 0.5702, 0.6822], ["Zr", 0.4733, 0.3795, 0.6644], ["O", 0.335, 0.0267, 0.9078], ["Zr", 0.4145, 0.3338, 0.7768], ["O", 0.0002, 0.036, 0.9642], ["O", 0.8919, 0.7569, 0.8639], ["Si", 0.5953, 0.7024, 0.9394], ["Si", 0.9684, 0.6598, 0.7108], ["Zr", 0.843, 0.3663, 0.6631], ["O", 0.3238, 0.2648, 0.862], ["O", 0.5059, 0.3889, 0.8155], ["O", 0.5014, 0.7455, 0.9204], ["O", 0.4623, 0.1854, 0.6783], ["O", 0.3174, 0.6524, 0.8223], ["Si", 0.236, 0.6766, 0.7294], ["O", 0.9191, 0.7694, 0.6975], ["O", 0.3514, 0.2251, 0.9638], ["O", 0.1496, 0.8307, 0.7897], ["O", 0.1681, 0.4637, 0.8647], ["O", 0.4161, 0.9873, 0.8166], ["O", 0.8246, 0.4548, 0.9014], ["Zr", 0.7603, 0.5903, 0.8902], ["O", 0.1659, 0.3282, 0.6329], ["O", 0.3297, 0.6557, 0.6327], ["O", 0.658, 0.8392, 0.6318], ["O", 0.008, 0.9963, 0.633], ["O", 0.6274, 0.3766, 0.759], ["O", 0.7175, 0.6801, 0.9243], ["O", 0.1474, 0.8069, 0.6285], ["O", 0.132, 0.1393, 0.6905], ["O", 0.6146, 0.4591, 0.6962], ["Si", 0.002, 0.1817, 0.9499], ["O", 0.3037, 0.1266, 0.7877], ["O", 0.181, 0.9624, 0.8367], ["Si", 0.2664, 0.9813, 0.8048], ["O", 0.8503, 0.5672, 0.7937], ["O", 0.8397, 0.1848, 0.6342], ["O", 0.6798, 0.9145, 0.8504], ["O", 0.1909, 0.5614, 0.756], ["O", 0.4999, 0.5194, 0.9611], ["O", 0.4933, 0.0753, 0.7429], ["Zr", 0.0418, 0.3294, 0.7726], ["O", 0.469, 0.0037, 0.6354], ["Zr", 0.4334, 0.9037, 0.9177], ["Zr", 0.9943, 0.1496, 0.6627], ["O", 0.0228, 0.4952, 0.6324], ["O", 0.2162, 0.7181, 0.9188], ["Zr", 0.1648, 0.2949, 0.8827], ["O", 0.8092, 0.8006, 0.7499], ["O", 0.2801, 0.4086, 0.7871], ["O", 0.5139, 0.9453, 0.6968], ["O", 0.0211, 0.1189, 0.8614], ["O", 0.0094, 0.2008, 0.9161], ["O", 0.6664, 0.8151, 0.9664], ["Si", 0.4918, 0.3543, 0.8498], ["O", 0.8499, 0.6863, 0.6324], ["O", 0.3941, 0.792, 0.7446], ["Zr", 0.7769, 0.9239, 0.776], ["O", 0.059, 0.4222, 0.8113], ["O", 0.4827, 0.9806, 0.9626], ["Zr", 0.6748, 0.6416, 0.7252], ["O", 0.1351, 0.2965, 0.7356], ["Zr", 0.6234, 0.8751, 0.6727], ["Si", 0.1687, 0.6727, 0.9509], ["Zr", 0.0186, 0.8301, 0.6572], ["Si", 0.1472, 0.5396, 0.8359], ["Zr", 0.3535, 0.0516, 0.8667], ["O", 0.8756, 0.3652, 0.762], ["O", 0.3434, 0.1659, 0.6325], ["Zr", 0.871, 0.9307, 0.8501], ["O", 0.3157, 0.4036, 0.6857], ["O", 0.592, 0.7105, 0.6958], ["Si", 0.5267, 0.9518, 0.732], ["O", 0.2591, 0.6268, 0.698], ["O", 0.3045, 0.6639, 0.967], ["O", 0.0233, 0.5273, 0.9645], ["O", 0.1239, 0.7354, 0.7267], ["O", 0.4134, 0.8925, 0.8714], ["O", 0.5044, 0.5044, 0.6313], ["O", 0.5136, 0.5665, 0.7562], ["Zr", 0.3843, 0.6237, 0.7785], ["O", 0.547, 0.3607, 0.9208], ["O", 0.627, 0.0888, 0.9111], ["Zr", 0.6836, 0.2813, 0.923], ["Zr", 0.5636, 0.2513, 0.7192], ["O", 0.3666, 0.2686, 0.7291], ["Si", 0.3693, 0.0532, 0.6551], ["Zr", 0.9868, 0.7341, 0.8184], ["O", 0.0732, 0.638, 0.8419], ["Zr", 0.4877, 0.8583, 0.8334], ["O", 0.5672, 0.8068, 0.7954], ["O", 0.7363, 0.2769, 0.6985], ["O", 0.882, 0.8631, 0.8108], ["O", 0.8452, 0.5695, 0.7355], ["O", 0.9256, 0.1248, 0.7843], ["O", 0.2285, 0.9444, 0.6728], ["Si", 0.8058, 0.4657, 0.7653], ["O", 0.3039, 0.3659, 0.9182], ["O", 0.1539, 0.8068, 0.9661], ["O", 0.8221, 0.0058, 0.6826], ["O", 0.1408, 0.3194, 0.9663], ["Si", 0.4149, 0.3535, 0.9386], ["O", 0.6917, 0.3342, 0.9655], ["O", 0.5896, 0.5087, 0.866], ["Zr", 0.1973, 0.509, 0.6621], ["O", 0.6733, 0.9698, 0.7447], ["O", 0.0119, 0.3353, 0.6785], ["O", 0.5416, 0.2372, 0.8593]]}, "structure_after_r2scan": {"lattice_angstrom": [[9.228, 5.328, 0.0], [-9.228, 5.328, 0.0], [0.0, 0.0, 45.942]], "sites_fractional": [["Si", 0.9983, 0.4978, 0.5964], ["Si", 0.1665, 0.839, 0.5941], ["Si", 0.0002, 0.9999, 0.5949], ["Si", 0.1651, 0.3324, 0.597], ["Si", 0.3301, 0.6646, 0.5972], ["Si", 0.333, 0.1652, 0.5953], ["Si", 0.5006, 0.5006, 0.5966], ["Si", 0.6625, 0.8317, 0.5962], ["Si", 0.492, 0.9959, 0.5971], ["Si", 0.6668, 0.3344, 0.5974], ["Si", 0.8395, 0.6733, 0.5988], ["Si", 0.8312, 0.1663, 0.5975], ["C", 0.1646, 0.6675, 0.5834], ["C", 0.3338, 0.0018, 0.5809], ["C", 0.1674, 0.168, 0.5828], ["C", 0.3324, 0.4991, 0.5833], ["C", 0.4961, 0.8322, 0.5832], ["C", 0.5004, 0.3333, 0.5831], ["C", 0.6685, 0.6672, 0.5837], ["C", 0.8315, 0.0001, 0.5833], ["C", 0.6636, 0.1649, 0.5844], ["C", 0.8329, 0.5017, 0.5841], ["C", 0.9989, 0.8344, 0.5815], ["C", 0.9984, 0.3315, 0.5828], ["Si", 0.1663, 0.6666, 0.542], ["Si", 0.3338, 0.0005, 0.5409], ["Si", 0.167, 0.1672, 0.5417], ["Si", 0.333, 0.4998, 0.5421], ["Si", 0.4988, 0.833, 0.5421], ["Si", 0.5003, 0.3332, 0.5419], ["Si", 0.6675, 0.6666, 0.5423], ["Si", 0.8328, 0.0001, 0.542], ["Si", 0.666, 0.1661, 0.5425], ["Si", 0.8331, 0.5006, 0.5424], ["Si", 0.9991, 0.833, 0.5412], ["Si", 0.9996, 0.3327, 0.5419], ["C", 0.1667, 0.5, 0.5281], ["C", 0.3333, 0.8333, 0.5281], ["C", 0.1667, 1.0, 0.5281], ["C", 0.3333, 0.3333, 0.5281], ["C", 0.5, 0.6667, 0.5281], ["C", 0.5, 0.1667, 0.5281], ["C", 0.6667, 0.5, 0.5281], ["C", 0.8333, 0.8333, 0.5281], ["C", 0.6667, 1.0, 0.5281], ["C", 0.8333, 0.3333, 0.5281], ["C", 0.0, 0.6667, 0.5281], ["C", 0.0, 0.1667, 0.5281], ["Si", 0.1667, 0.5, 0.4869], ["Si", 0.3333, 0.8333, 0.4869], ["Si", 0.1667, 1.0, 0.4869], ["Si", 0.3333, 0.3333, 0.4869], ["Si", 0.5, 0.6667, 0.4869], ["Si", 0.5, 0.1667, 0.4869], ["Si", 0.6667, 0.5, 0.4869], ["Si", 0.8333, 0.8333, 0.4869], ["Si", 0.6667, 1.0, 0.4869], ["Si", 0.8333, 0.3333, 0.4869], ["Si", 0.0, 0.6667, 0.4869], ["Si", 0.0, 0.1667, 0.4869], ["C", 0.1667, 0.6667, 0.4732], ["C", 0.3333, 0.0, 0.4732], ["C", 0.1667, 0.1667, 0.4732], ["C", 0.3333, 0.5, 0.4732], ["C", 0.5, 0.8333, 0.4732], ["C", 0.5, 0.3333, 0.4732], ["C", 0.6667, 0.6667, 0.4732], ["C", 0.8333, 0.0, 0.4732], ["C", 0.6667, 0.1667, 0.4732], ["C", 0.8333, 0.5, 0.4732], ["C", 0.0, 0.8333, 0.4732], ["C", 0.0, 0.3333, 0.4732], ["Si", 0.1667, 0.6667, 0.4321], ["Si", 0.3333, 0.0, 0.4321], ["Si", 0.1667, 0.1667, 0.4321], ["Si", 0.3333, 0.5, 0.4321], ["Si", 0.5, 0.8333, 0.4321], ["Si", 0.5, 0.3333, 0.4321], ["Si", 0.6667, 0.6667, 0.4321], ["Si", 0.8333, 0.0, 0.4321], ["Si", 0.6667, 0.1667, 0.4321], ["Si", 0.8333, 0.5, 0.4321], ["Si", 0.0, 0.8333, 0.4321], ["Si", 0.0, 0.3333, 0.4321], ["C", 1.0, 0.5, 0.4185], ["C", 0.1667, 0.8333, 0.4185], ["C", 0.0, 0.0, 0.4185], ["C", 0.1667, 0.3333, 0.4185], ["C", 0.3333, 0.6667, 0.4185], ["C", 0.3333, 0.1667, 0.4185], ["C", 0.5, 0.5, 0.4185], ["C", 0.6667, 0.8333, 0.4185], ["C", 0.5, 1.0, 0.4185], ["C", 0.6667, 0.3333, 0.4185], ["C", 0.8333, 0.6667, 0.4185], ["C", 0.8333, 0.1667, 0.4185], ["Si", 1.0, 0.5, 0.3773], ["Si", 0.1667, 0.8333, 0.3773], ["Si", 0.0, 0.0, 0.3773], ["Si", 0.1667, 0.3333, 0.3773], ["Si", 0.3333, 0.6667, 0.3773], ["Si", 0.3333, 0.1667, 0.3773], ["Si", 0.5, 0.5, 0.3773], ["Si", 0.6667, 0.8333, 0.3773], ["Si", 0.5, 1.0, 0.3773], ["Si", 0.6667, 0.3333, 0.3773], ["Si", 0.8333, 0.6667, 0.3773], ["Si", 0.8333, 0.1667, 0.3773], ["C", 0.1667, 0.6667, 0.3636], ["C", 0.3333, 0.0, 0.3636], ["C", 0.1667, 0.1667, 0.3636], ["C", 0.3333, 0.5, 0.3636], ["C", 0.5, 0.8333, 0.3636], ["C", 0.5, 0.3333, 0.3636], ["C", 0.6667, 0.6667, 0.3636], ["C", 0.8333, 0.0, 0.3636], ["C", 0.6667, 0.1667, 0.3636], ["C", 0.8333, 0.5, 0.3636], ["C", 0.0, 0.8333, 0.3636], ["C", 0.0, 0.3333, 0.3636], ["H", 0.1667, 0.6667, 0.3403], ["H", 0.3333, 0.0, 0.3403], ["H", 0.1667, 0.1667, 0.3403], ["H", 0.3333, 0.5, 0.3403], ["H", 0.5, 0.8333, 0.3403], ["H", 0.5, 0.3333, 0.3403], ["H", 0.6667, 0.6667, 0.3403], ["H", 0.8333, 0.0, 0.3403], ["H", 0.6667, 0.1667, 0.3403], ["H", 0.8333, 0.5, 0.3403], ["H", 0.0, 0.8333, 0.3403], ["H", 0.0, 0.3333, 0.3403], ["Si", 0.0058, 0.5039, 0.9998], ["Si", 0.169, 0.8324, 0.0], ["Si", 0.0002, 0.0056, 0.9993], ["Si", 0.1627, 0.3314, 0.0002], ["Si", 0.3327, 0.6696, 0.0009], ["Si", 0.3358, 0.1712, 0.9992], ["Si", 0.4981, 0.4956, 0.9989], ["Si", 0.6658, 0.8295, 0.9993], ["Si", 0.5031, 0.0032, 0.9972], ["Si", 0.6709, 0.3307, 1.0], ["Si", 0.8342, 0.6661, 0.0069], ["Si", 0.8333, 0.1674, 0.9998], ["C", 0.1675, 0.6681, 0.0155], ["C", 0.3342, 0.0023, 0.0121], ["C", 0.1682, 0.1674, 0.0139], ["C", 0.3338, 0.4996, 0.0123], ["C", 0.5023, 0.8346, 0.0128], ["C", 0.5036, 0.3349, 0.0132], ["C", 0.6645, 0.6623, 0.0135], ["C", 0.8311, 0.9978, 0.0132], ["C", 0.6677, 0.165, 0.014], ["C", 0.8369, 0.5013, 0.0136], ["C", 0.001, 0.8366, 0.0123], ["C", 0.9989, 0.3349, 0.014], ["Si", 0.1671, 0.6668, 0.0554], ["Si", 0.334, 0.0004, 0.0539], ["Si", 0.1668, 0.1667, 0.0546], ["Si", 0.3331, 0.4992, 0.0543], ["Si", 0.5008, 0.8347, 0.0541], ["Si", 0.5002, 0.3333, 0.0544], ["Si", 0.6653, 0.6652, 0.0555], ["Si", 0.8323, 0.0, 0.0544], ["Si", 0.6665, 0.1654, 0.0545], ["Si", 0.8341, 0.4996, 0.0555], ["Si", 0.0008, 0.8347, 0.0551], ["Si", 0.9997, 0.3338, 0.0547], ["C", 0.1667, 0.5, 0.0684], ["C", 0.3333, 0.8333, 0.0684], ["C", 0.1667, 1.0, 0.0684], ["C", 0.3333, 0.3333, 0.0684], ["C", 0.5, 0.6667, 0.0684], ["C", 0.5, 0.1667, 0.0684], ["C", 0.6667, 0.5, 0.0684], ["C", 0.8333, 0.8333, 0.0684], ["C", 0.6667, 1.0, 0.0684], ["C", 0.8333, 0.3333, 0.0684], ["C", 0.0, 0.6667, 0.0684], ["C", 0.0, 0.1667, 0.0684], ["Si", 0.1667, 0.5, 0.1096], ["Si", 0.3333, 0.8333, 0.1096], ["Si", 0.1667, 1.0, 0.1096], ["Si", 0.3333, 0.3333, 0.1096], ["Si", 0.5, 0.6667, 0.1096], ["Si", 0.5, 0.1667, 0.1096], ["Si", 0.6667, 0.5, 0.1096], ["Si", 0.8333, 0.8333, 0.1096], ["Si", 0.6667, 1.0, 0.1096], ["Si", 0.8333, 0.3333, 0.1096], ["Si", 0.0, 0.6667, 0.1096], ["Si", 0.0, 0.1667, 0.1096], ["C", 0.1667, 0.6667, 0.1233], ["C", 0.3333, 0.0, 0.1233], ["C", 0.1667, 0.1667, 0.1233], ["C", 0.3333, 0.5, 0.1233], ["C", 0.5, 0.8333, 0.1233], ["C", 0.5, 0.3333, 0.1233], ["C", 0.6667, 0.6667, 0.1233], ["C", 0.8333, 0.0, 0.1233], ["C", 0.6667, 0.1667, 0.1233], ["C", 0.8333, 0.5, 0.1233], ["C", 0.0, 0.8333, 0.1233], ["C", 0.0, 0.3333, 0.1233], ["Si", 0.1667, 0.6667, 0.1644], ["Si", 0.3333, 0.0, 0.1644], ["Si", 0.1667, 0.1667, 0.1644], ["Si", 0.3333, 0.5, 0.1644], ["Si", 0.5, 0.8333, 0.1644], ["Si", 0.5, 0.3333, 0.1644], ["Si", 0.6667, 0.6667, 0.1644], ["Si", 0.8333, 0.0, 0.1644], ["Si", 0.6667, 0.1667, 0.1644], ["Si", 0.8333, 0.5, 0.1644], ["Si", 0.0, 0.8333, 0.1644], ["Si", 0.0, 0.3333, 0.1644], ["C", 1.0, 0.5, 0.178], ["C", 0.1667, 0.8333, 0.178], ["C", 0.0, 0.0, 0.178], ["C", 0.1667, 0.3333, 0.178], ["C", 0.3333, 0.6667, 0.178], ["C", 0.3333, 0.1667, 0.178], ["C", 0.5, 0.5, 0.178], ["C", 0.6667, 0.8333, 0.178], ["C", 0.5, 1.0, 0.178], ["C", 0.6667, 0.3333, 0.178], ["C", 0.8333, 0.6667, 0.178], ["C", 0.8333, 0.1667, 0.178], ["Si", 1.0, 0.5, 0.2192], ["Si", 0.1667, 0.8333, 0.2192], ["Si", 0.0, 0.0, 0.2192], ["Si", 0.1667, 0.3333, 0.2192], ["Si", 0.3333, 0.6667, 0.2192], ["Si", 0.3333, 0.1667, 0.2192], ["Si", 0.5, 0.5, 0.2192], ["Si", 0.6667, 0.8333, 0.2192], ["Si", 0.5, 1.0, 0.2192], ["Si", 0.6667, 0.3333, 0.2192], ["Si", 0.8333, 0.6667, 0.2192], ["Si", 0.8333, 0.1667, 0.2192], ["C", 0.1667, 0.6667, 0.2329], ["C", 0.3333, 0.0, 0.2329], ["C", 0.1667, 0.1667, 0.2329], ["C", 0.3333, 0.5, 0.2329], ["C", 0.5, 0.8333, 0.2329], ["C", 0.5, 0.3333, 0.2329], ["C", 0.6667, 0.6667, 0.2329], ["C", 0.8333, 0.0, 0.2329], ["C", 0.6667, 0.1667, 0.2329], ["C", 0.8333, 0.5, 0.2329], ["C", 0.0, 0.8333, 0.2329], ["C", 0.0, 0.3333, 0.2329], ["H", 0.1667, 0.6667, 0.2562], ["H", 0.3333, 0.0, 0.2562], ["H", 0.1667, 0.1667, 0.2562], ["H", 0.3333, 0.5, 0.2562], ["H", 0.5, 0.8333, 0.2562], ["H", 0.5, 0.3333, 0.2562], ["H", 0.6667, 0.6667, 0.2562], ["H", 0.8333, 0.0, 0.2562], ["H", 0.6667, 0.1667, 0.2562], ["H", 0.8333, 0.5, 0.2562], ["H", 0.0, 0.8333, 0.2562], ["H", 0.0, 0.3333, 0.2562], ["O", 0.6702, 0.3376, 0.6338], ["O", 0.853, 0.1693, 0.9638], ["Si", 0.2338, 0.2036, 0.7087], ["O", 0.9908, 0.5319, 0.6838], ["Zr", 0.4956, 0.3534, 0.6616], ["O", 0.371, 0.0044, 0.9067], ["Zr", 0.4078, 0.256, 0.7735], ["O", 0.999, 0.028, 0.9642], ["O", 0.8768, 0.6673, 0.8661], ["Si", 0.5986, 0.6657, 0.9393], ["Si", 0.9939, 0.6268, 0.7115], ["Zr", 0.8192, 0.3374, 0.665], ["O", 0.3227, 0.2026, 0.8603], ["O", 0.499, 0.3348, 0.8121], ["O", 0.4981, 0.6924, 0.9183], ["O", 0.4503, 0.1394, 0.6744], ["O", 0.3148, 0.5756, 0.8209], ["Si", 0.2495, 0.622, 0.7288], ["O", 0.9347, 0.7293, 0.6995], ["O", 0.3478, 0.2027, 0.9642], ["O", 0.132, 0.7536, 0.7881], ["O", 0.1573, 0.3806, 0.8607], ["O", 0.4086, 0.8956, 0.8105], ["O", 0.7941, 0.3631, 0.905], ["Zr", 0.7385, 0.506, 0.8942], ["O", 0.1541, 0.3259, 0.6332], ["O", 0.3126, 0.6461, 0.6326], ["O", 0.6462, 0.8263, 0.6311], ["O", 0.0086, 0.0052, 0.6305], ["O", 0.6339, 0.3226, 0.7525], ["O", 0.7189, 0.638, 0.9248], ["O", 0.1779, 0.8771, 0.6288], ["O", 0.1236, 0.084, 0.6842], ["O", 0.658, 0.3939, 0.6919], ["Si", 0.0, 0.1713, 0.9494], ["O", 0.3043, 0.0516, 0.787], ["O", 0.1825, 0.8863, 0.8352], ["Si", 0.2603, 0.9003, 0.8027], ["O", 0.8448, 0.4881, 0.7922], ["O", 0.8348, 0.1709, 0.6338], ["O", 0.6752, 0.8391, 0.85], ["O", 0.1966, 0.4952, 0.7531], ["O", 0.4984, 0.4959, 0.9605], ["O", 0.4985, 0.0086, 0.7402], ["Zr", 0.0405, 0.2545, 0.7682], ["O", 0.4579, 0.9834, 0.6324], ["Zr", 0.4404, 0.8526, 0.9122], ["Zr", 0.9824, 0.1334, 0.6613], ["O", 0.9969, 0.4829, 0.632], ["O", 0.2121, 0.6995, 0.9176], ["Zr", 0.1566, 0.225, 0.8826], ["O", 0.7976, 0.7214, 0.7506], ["O", 0.2708, 0.3271, 0.7826], ["O", 0.5432, 0.872, 0.6979], ["O", 0.0216, 0.0258, 0.868], ["O", 0.0048, 0.1764, 0.9155], ["O", 0.6621, 0.7917, 0.9646], ["Si", 0.4889, 0.2939, 0.8461], ["O", 0.8704, 0.7009, 0.6339], ["O", 0.4075, 0.7276, 0.745], ["Zr", 0.7814, 0.8506, 0.7778], ["O", 0.0582, 0.3539, 0.8066], ["O", 0.5143, 0.0155, 0.9626], ["Zr", 0.6788, 0.5546, 0.726], ["O", 0.1277, 0.2227, 0.7306], ["Zr", 0.6391, 0.7946, 0.6729], ["Si", 0.1705, 0.671, 0.9504], ["Zr", 0.0207, 0.8571, 0.6633], ["Si", 0.142, 0.4635, 0.8324], ["Zr", 0.3486, 0.0038, 0.8649], ["O", 0.8736, 0.2927, 0.7577], ["O", 0.3409, 0.1565, 0.6317], ["Zr", 0.8615, 0.8438, 0.8541], ["O", 0.338, 0.3386, 0.6869], ["O", 0.6091, 0.6165, 0.6921], ["Si", 0.5423, 0.8881, 0.7329], ["O", 0.2746, 0.5805, 0.6968], ["O", 0.3144, 0.675, 0.966], ["O", 0.0276, 0.5269, 0.9644], ["O", 0.1491, 0.6958, 0.7273], ["O", 0.4133, 0.8423, 0.8688], ["O", 0.5018, 0.4915, 0.632], ["O", 0.5051, 0.4876, 0.7533], ["Zr", 0.3836, 0.5475, 0.7767], ["O", 0.5447, 0.3223, 0.9213], ["O", 0.6378, 0.0262, 0.9122], ["Zr", 0.6517, 0.1998, 0.9294], ["Zr", 0.552, 0.1723, 0.7135], ["O", 0.3546, 0.1826, 0.728], ["Si", 0.3358, 0.0068, 0.6506], ["Zr", 0.9767, 0.6537, 0.8179], ["O", 0.0704, 0.5619, 0.8401], ["Zr", 0.4833, 0.7826, 0.8317], ["O", 0.5654, 0.7274, 0.7953], ["O", 0.72, 0.1832, 0.6929], ["O", 0.8795, 0.7899, 0.8137], ["O", 0.8688, 0.5204, 0.7349], ["O", 0.9381, 0.0532, 0.782], ["O", 0.2234, 0.9065, 0.6769], ["Si", 0.81, 0.3979, 0.7621], ["O", 0.3018, 0.3233, 0.9166], ["O", 0.159, 0.8077, 0.9651], ["O", 0.8474, 0.9282, 0.6773], ["O", 0.1388, 0.3117, 0.9652], ["Si", 0.415, 0.3239, 0.9383], ["O", 0.6954, 0.3314, 0.9661], ["O", 0.5884, 0.4397, 0.8646], ["Zr", 0.1637, 0.5012, 0.66], ["O", 0.6865, 0.913, 0.7479], ["O", 0.0005, 0.309, 0.6785], ["O", 0.5337, 0.1696, 0.8515]]}, "definitions": "The barrier for holes is the channel's valence edge less the insulator's, and that for electrons is the insulator's conduction edge less the channel's. By our own rule, the glass's valence edge passes over one filled level for every 20 anions, which in oxides usually puts it 0.2 to 0.7 eV under the highest, and with nitrogen can put it further. Its conduction edge passes over up to as many empty levels that are spread over fewer than ten atoms.", "run_times": ["r²SCAN and HSE06 on the channel's crystal (8 atoms): 8 s on 16 vCPUs (Intel Xeon).", "melt, quench and vibrations of the glass with PET-MAD, 6 runs (105 atoms): 1,181 to 1,304 s each on 4 vCPUs (Intel Xeon).", "r²SCAN relaxation of the glass in the DFT code, 6 runs (105 atoms): 92 to 478 s each on 16 vCPUs (AMD EPYC, Intel Xeon).", "levels of the glass in the DFT code, once with HSE06 and twice with dielectric-dependent PBE0, 6 runs (105 atoms): 206 to 408 s each on 16 vCPUs (AMD EPYC, Intel Xeon).", "melt and quench of the insulator on the channel with PET-MAD, 10 runs (279 atoms): 1,068 to 6,969 s each on 16 vCPUs (AMD EPYC).", "r²SCAN relaxation of the stack in the DFT code, 10 runs (375 atoms): 215 to 533 s each on 16 vCPUs (AMD EPYC, Intel Xeon)."]}